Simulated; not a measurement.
{"formula": "Sc4BiSb2Te", "space_group": "P2/m", "property": "electric field gradients and quadrupole couplings", "method": {"name": "r²SCAN+rVV10", "program": "dft", "known_error": "In our tests on 74 crystals, 83 quadrupole couplings of various elements lay typically 10% from the measured ones, and within 25% four times in five, though small ones can be far off."}, "notes": ["Spin–orbit coupling is left out, which can move the gradients at and beside Bi, Sb and Te. In our tests it moved some heavy elements' by next to nothing, and Bi's in Bi₂Se₃ by over half."], "caution": "Some of these results are doubtful; see the notes after them.", "structure": {"cell": {"a": 7.212, "b": 4.16, "c": 7.217, "beta": 109.35}, "sites": [["Sc", "2m", 0.2451, 0, 0.7402], ["Sc", "2n", 0.2516, 0.5, 0.2581], ["Bi", "1a", 0, 0, 0], ["Sb", "1f", 0, 0.5, 0.5], ["Sb", "1g", 0.5, 0, 0.5], ["Te", "1e", 0.5, 0.5, 0]], "relaxed_in": "r²SCAN+rVV10", "starting_structure": "a calculated one from the Alexandria database"}, "values": {"sites": null}, "ground_state": {"method": "r²SCAN+rVV10", "program": "dft", "energy_above_hull_meV_per_atom": 12, "magnetic_order": "none"}, "notes_on_the_results": {"notes": ["The gradients are for atoms at rest. Vzz is the tensor's principal value of largest size, in 10²¹ V/m², and η its asymmetry. C_Q is the size of eQVzz/h, for ²⁰⁹Bi, which has spin 9/2 and Q = −422 mb (arXiv:2503.19488). A site's number counts its element's sites in the structure's order. None is given as a value, since a gradient at Bi didn't settle.", "The gradient at Bi didn't settle, since its Vzz of about +0.38 changes by 0.24 on a coarser mesh of k-points.", "Vzz at other sites: Sc1 −0.97, Sc2 +0.94, Sb1 +0.30, Sb2 +0.36, Te −1.10. Vzz at Sb2 is unsure, since it changes much with the k-points.", "At another element's site that isn't called unsure, a coarser mesh of k-points may change the gradient by up to a quarter, or by 0.04 × 10²¹ V/m² where it is small."]}, "run_times": {"this_property": ["r²SCAN+rVV10 single point with electric field gradients, 2 runs (8 atoms, 800 eV cutoff): 56 s (972 k-points) and 90 s (1,920 k-points) on 16 vCPUs (AMD EPYC)."]}}